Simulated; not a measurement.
{"formula": "KCoFe2Cl8", "space_group": "P1", "property": "effective masses", "method": {"name": "r²SCAN+U+rVV10 without spin–orbit coupling or phonons, as the bare bands' conductivity masses, averaged over each edge's carriers at 300 K", "program": "The DFT code and BoltzTraP2 26.3.1"}, "notes": ["A carrier's mass is the harmonic mean over directions.", "The distance to the next band is the least at one k-point, among the states within 0.1 eV of the edge.", "A density-of-states mass is that of one band with both spins which would hold as many carriers.", "The moments are held in their order, which a real crystal may have lost at 300 K. Another order, even of nearly the same energy, can halve or double a heavy mass.", "Values are capped at 50 mₑ. A heavier mass is only rough, and the interpolation's noise can make it far too light.", "These masses can depend strongly on the U, and with the same U two codes differed by a quarter in one of our tests. Real carriers in such a crystal may hop as small polarons, which are left out.", "Coordinates of k are in the reciprocal axes of the conventional cell.", "The remaining notes are on the crystal's structure and ground state.", "In our tests on five chlorides and bromides, the gap in r²SCAN with a U was up to 1.5 eV too narrow.", "r²SCAN+U+rVV10 can choose the wrong magnetic order, or give one to a crystal that really has none.", "With a U, an order of the d orbitals can distort a crystal far more than it really does."], "caution": "Some of these results are doubtful; see the notes after them.", "structure": {"cell": {"a": 6.043, "b": 6.105, "c": 8.87, "alpha": 83.94, "beta": 84.5, "gamma": 70.5}, "sites": [["K", "1a", 0, 0, 0], ["Co", "1a", 0.0308, 0.9688, 0.4818], ["Fe", "1a", 0.3949, 0.3357, 0.2721], ["Fe", "1a", 0.6352, 0.57, 0.7019], ["Cl", "1a", 0.2426, 0.699, 0.7006], ["Cl", "1a", 0.2646, 0.2028, 0.5062], ["Cl", "1a", 0.278, 0.7459, 0.2854], ["Cl", "1a", 0.3737, 0.2475, 0.0345], ["Cl", "1a", 0.7358, 0.6359, 0.9178], ["Cl", "1a", 0.7531, 0.1827, 0.6923], ["Cl", "1a", 0.7794, 0.7228, 0.4936], ["Cl", "1a", 0.8077, 0.245, 0.2928]], "relaxed_in": "r²SCAN+U+rVV10 (U = 2.3 eV on Co and 2.5 eV on Fe)", "starting_structure": "a calculated one from the Alexandria database"}, "values": {"electron_mass_mₑ": 15, "electron_masses_by_direction_mₑ": {"at 5° from the normal to the ac plane": 7.0, "at 3° from a": 17, "normal to the ab plane": "over 50"}, "electron_density_of_states_mass_mₑ": 11, "effective_density_of_conduction_states_at_300_K_per_cm3": 9e+20, "conduction_bottom_at": "near k = (0.27, 0.6, 0.4)", "distance_to_the_next_conduction_band_of_its_spin_eV": 0.03, "distance_to_the_conduction_bottom_of_the_other_spin_eV": 1.24, "hole_mass_mₑ": 14, "hole_masses_by_direction_mₑ": {"at 5° from [1−10]": 5.2, "at 4° from [110]": 47, "normal to the ab plane": "over 50"}, "hole_density_of_states_mass_mₑ": 8.0, "effective_density_of_valence_states_at_300_K_per_cm3": 5.7e+20, "valence_top_at": "zone-boundary point k = (0, 0.5, 0.5)", "distance_to_the_next_valence_band_of_its_spin_eV": 1.23, "distance_to_the_valence_top_of_the_other_spin_eV": 0.96}, "ground_state": {"method": "r²SCAN+U+rVV10", "program": "dft", "energy_above_hull_meV_per_atom": 75, "magnetic_order": "ferrimagnetic"}, "notes_on_the_results": {"notes": ["The conduction band comes within 0.02 eV of its bottom at the zone-boundary point k = (0, 0.5, 0.5) too.", "Electrons, whose edge lies at a point near k = (0.27, 0.6, 0.4): 7.00 mₑ at 5° from the normal to the ac plane, 16.8 at 3° from a and 1900 normal to the ab plane, with a harmonic mean of 14.8. Their band comes within 0.02 eV of that edge at the zone-boundary point k = (0, 0.5, 0.5), where the gap counts as direct. Their density-of-states mass, that of one band with both spins which would hold as many carriers as all their valleys do, is 10.9 mₑ. At the edge's own wavevector, the next band of its spin lies 0.13 eV higher. Among the states within 0.1 eV of the edge, that vertical distance falls to about 0.03 eV. The other spin's edge lies about 1.24 eV higher.", "Holes, whose edge lies at the zone-boundary point k = (0, 0.5, 0.5): 5.20 mₑ at 5° from [1−10], 46.7 at 4° from [110] and 370 normal to the ab plane, with a harmonic mean of 13.9. Their density-of-states mass, that of one band with both spins which would hold as many carriers as all their valleys do, is 8.05 mₑ. At the edge's own wavevector, the next band of its spin lies 1.40 eV lower. Among the states within 0.1 eV of the edge, that vertical distance falls to about 1.23 eV. The other spin's edge lies about 0.96 eV lower.", "The gap of these bands, 0.78 eV, is well under HSE06's, 1.31, but HSE06 can overstate the gaps of such compounds, so either may be the nearer.", "The remaining notes are on the crystal's structure and ground state.", "The crystal's relaxation began in space group C2/m with 12 atoms in the primitive cell, and didn't keep that symmetry."], "on_the_method": {"known_error": "We have no test on magnets or on bands as narrow as its electrons' and holes', whose masses depend strongly on the functional and the U, and whose real carriers often hop as small polarons."}}, "run_times": {"this_property": ["r²SCAN+U+rVV10 single point with band energies, 5 runs (12 atoms, 144 k-points, spin-polarised): from 52 s (bands at 1 k-point) to 1.9 min (bands at 320 k-points) on 16 vCPUs (Intel Xeon), summing to 7.8 min.", "BoltzTraP2, band interpolation and Boltzmann transport (12 atoms, 6 bands, 349 irreducible k-points): 3 s on 4 vCPUs (AMD EPYC).", "Together these used 2.1 vCPU-hours."]}}